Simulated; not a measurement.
{"formula": "Zn4Si2O7(OH)2·H2O", "space_group": "Imm2", "property": "the elastic constants, and the bulk, shear and Young's moduli", "method": {"name": "small strains, starting from the crystal as relaxed in revTPSS", "program": "VASP 6.6.1", "run_in": "revTPSS", "as_run": ["VASP strained the relaxed crystal, in revTPSS."], "in_general": "The cell is strained slightly along each independent direction, its atoms are relaxed, and the elastic constants are read from the stresses, in the ground state's own method and magnetic order. The moduli are Hill's means for a dense polycrystal at 0 K. They say how a perfect crystal gives at first, and nothing of when it yields or breaks. Our DFT code, VASP or ABINIT gives the forces and stresses, and our own scripts fit the constants to them. Outside our DFT code they also relax the atoms, and they correct VASP's stress for its cutoff."}, "notes": ["VASP strained the relaxed crystal, in revTPSS."], "caution": "Some of these results are doubtful; see the notes after them.", "values": {"bulk_modulus_in_GPa": null, "shear_modulus_in_GPa": null, "Young's_modulus_in_GPa": null}, "structure": {"cell": {"a": 8.507, "b": 10.817, "c": 5.119}, "sites": [["Zn", "8e", 0.2027, 0.1622, 0], ["H", "4c", 0.3771, 0, 0.1725], ["H", "4c", 0.4114, 0, 0.6482], ["Si", "4d", 0, 0.1462, 0.5072], ["O", "2a", 0, 0, 0.5952], ["O", "2b", 0, 0.5, 0.0268], ["O", "4c", 0.3042, 0, 0.0255], ["O", "4d", 0, 0.1648, 0.1907], ["O", "8e", 0.1599, 0.2059, 0.6332]], "relaxed_in": "revTPSS", "starting_structure": "a measured one from the Crystallography Open Database"}, "notes_on_the_results": {"notes": ["Stiffness: a strain of about 1% moves atoms by up to 0.20 Å, too far for the stresses to be taken as linear in it, so there are no reliable elastic constants. The crystal is very soft along that motion, or unstable. Atoms of the site H1 move furthest, one of them roughly along [10−2], under the strain ε₂ = −1%, ε₅ = +1.5% (x along a and y in the plane of a and b).", "A linear fit to the stresses all the same gives, in GPa, C₁₁ = 105, C₁₂ = 77.3, C₁₃ = 49.9, C₂₂ = 138, C₂₃ = 50.6, C₃₃ = 105, C₄₄ = 15.4, C₅₅ = 19.8, C₆₆ = 21.4 (atoms relaxed under strains of about 1%, x along a and y in the plane of a and b). Hill's mean of those gives a bulk modulus of 76.6 GPa and a shear modulus of 21.8 GPa. These numbers may be far off, and don't count as results."]}, "run_times": {"this_calculation": ["The learned potential PET-OMat, finite-difference Hessian to precondition DFT's relaxation, 6 runs (20 atoms): 12 to 13 s each on 4 vCPUs (Intel Xeon), summing to 77 s.", "VASP, revTPSS relaxation in a fixed cell for the elastic constants, 6 runs (20 atoms, 96 k-points): from 17 min (4 steps) to 45 min (14 steps) on 16 vCPUs, summing to 2.8 h.", "Together these used 44 vCPU-hours."]}}